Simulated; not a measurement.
{"step": "CHCHCHCHCCHO* + O* → CCHCHCHCCHO* + OH*", "face": "Ir(211)", "about": "Part of a network of reactions for the thermal atomic layer deposition of Ir on itself. The slab was cut from the crystal at rev-vdW-DF2's lattice (a = 3.859 Å), and is 8.5 Å thick, with its lowest 50% of atoms held. It has (111) terraces three atoms wide, between (100) steps. In rev-vdW-DF2's tests of this slab with Cl, CO and an adatom, a finer k-mesh than the energies' moved an energy of adsorption by up to 0.008 eV (0.4%), a wider cell (where the site was the same) by 0.009 eV (0.5%), and more held layers by 0.02 eV (1.2%), where the percentages are of those energies' mean size.", "method": "Plane-wave PAW DFT in our DFT code. rev-vdW-DF2 made the structures and vibrations, from starts that learned potentials proposed, and r²SCAN+rVV10, optB88-vdW and RPBE are single points on those structures. optB88-vdW is close kin to rev-vdW-DF2, so their agreement shows little, and RPBE has no dispersion, so it binds large fragments too weakly. A star marks what is adsorbed. Each fragment is alone in its cell on a clean face, where a film that grows is crowded and rough. Energies are electronic, with no zero-point energy unless they say so. The slab is Ir72, with its lowest 36 atoms held, in a cell of 1.09 nm² by 27.5 Å, with a dipole correction. Its k-mesh is 2×2 shifted for structures and 3×3 shifted for energies, which are extrapolated from a Gaussian smearing of 0.2 eV. Each energy had a search for lower electronic states. rev-vdW-DF2's also tested for a magnet, and the other methods have spin only where it found one. Wavenumbers are with the slab held still, so by the reduced mass the stretch of a bond to one of its atoms is too low, by up to about half where that atom is much the lighter. Reactants and products are each at their lowest found, and apart, from runs that aren't among those timed here. Atoms count as bonded within 1.22 times the sum of their covalent radii plus 0.1 Å, and hollows of different stacking aren't told apart.", "search": "The learned potential PET-MAD began 18 scans and 40 guesses with the bonds half made, and refined the lowest, which it also tried at 24 other places. Another learned potential climbed from 32 copies of the lowest tops. DFT tried 2 of the lowest paths, and a lower one may exist. Moves between sites and conformers are taken to be faster than the step. One calculator jumped between all these structures, which is the likely cause of any warning on its trajectory's energy.", "known_errors": ["Against 15 barriers of small molecules on Ru, Rh, Ir and NiAl, derived from measurements (three are those of functionals that match molecular beams, one of them RPBE), the mean absolute error was 0.41 eV (46% of the mean size) in rev-vdW-DF2, 0.50 (55%) in r²SCAN+rVV10, 0.35 (39%) in optB88-vdW and 0.16 (18%) in RPBE. On average rev-vdW-DF2 put the 7 from the gas 0.56 eV (77%) too low, the 5 splittings on the surface 0.29 eV (31%) too low and the 3 recombinations 0.28 eV (22%) too high. In rev-vdW-DF2, 29 differences between them of over 0.2 eV (0.87 on average) were 58% off, and 86% had the right sign. So rev-vdW-DF2 missed our pass mark (0.2 eV and 25%, with differences under 50% off and 85% right in sign). RPBE met it. Trends between faces are barely tested. No measured case had a halogen, a precursor or a large ligand, or was on Mo or a silicide.", "A random 162 steps were searched again on PET-MAD alone, about three times as hard and from another seed. In rev-vdW-DF2 its top was over 0.1 eV lower (about 14% of a typical barrier) in 24, and that much higher in 11. Only 10 of the lower ones were converged saddles that lead to the products, and those were at most 0.5 eV lower.", "As a test of the program alone, VASP made r²SCAN+rVV10 single points on the same structures for 1099 steps of smaller fragments without spin. Its barriers differed from our DFT code's by a mean 0.004 eV (0.6% of their mean size), and by at most 0.03."], "outcome": "The top is a saddle that was converged on DFT's forces, with a negative curvature along its mode. DFT relaxations from its two sides gave the structures before and after it. Those could stop at 0.05 eV/Å, so either may be a shelf and no true minimum.", "top_above_the_reactants_eV": {"rev-vdW-DF2": 2.43, "r²SCAN+rVV10": 2.62, "optB88-vdW": 2.36, "RPBE": 2.35, "range": "0.27 eV, 11% of their mean size (0.26 eV without RPBE)"}, "reaction_energy_eV": {"rev-vdW-DF2": 0.38, "r²SCAN+rVV10": 0.33, "optB88-vdW": 0.47, "RPBE": 0.52, "range": "0.19 eV, 45% of their mean size (0.14 eV without RPBE)", "signs": "agree"}, "rates": {"about": "By transition-state theory, at kT/h over the highest in free energy of the top and the two sides, with no tunnelling, diffusion or count of equivalent paths. Where two fragments meet, a constant is per site, and is to be multiplied by both coverages. The adsorbate's atoms vibrate harmonically on a rigid slab, with imaginary modes and those under 50 cm⁻¹ raised to that, which understates the entropy of what is loosely bound.", "°C": [200, 300, 400], "forward": {"rev-vdW-DF2_zero_point_change_to_the_top_eV": -0.18, "rev-vdW-DF2_prefactor_over_the_top_at_300_°C_per_s": "2.5e+13", "log10_rate_constant_per_s": {"rev-vdW-DF2": [-10.6, -6.3, -3.3], "r²SCAN+rVV10": [-12.7, -8.1, -4.8], "optB88-vdW": [-9.9, -5.8, -2.8], "RPBE": [-9.8, -5.7, -2.8], "range": [2.9, 2.4, 2.0], "range_without_RPBE": [2.8, 2.3, 2.0]}}, "backward": {"rev-vdW-DF2_zero_point_change_to_the_top_eV": -0.15, "rev-vdW-DF2_prefactor_over_the_top_at_300_°C_per_s": "1.3e+13", "log10_rate_constant_per_s": {"rev-vdW-DF2": [-7.2, -3.6, -1.1], "r²SCAN+rVV10": [-9.8, -5.8, -2.9], "optB88-vdW": [-5.5, -2.2, 0.1], "RPBE": [-4.9, -1.7, 0.5], "range": [4.9, 4.1, 3.4], "range_without_RPBE": [4.3, 3.6, 3.0]}}}, "in_rev-vdW-DF2": {"apart": {"CHCHCHCHCCHO*": "C to 2 Ir (×2); C to 1 Ir (×3); O to 1 Ir", "O*": "O to 2 Ir", "CCHCHCHCCHO*": "C to 3 Ir; C to 1 Ir (×3); C to 2 Ir; O to 1 Ir", "OH*": "O to 2 Ir"}, "along_the_path": {"before": {"eV_against_the_top_on_the_structures_mesh": -0.75, "parting_C1–H2_Å": 1.1, "forming_H2–O13_Å": 2.43, "bonded": "C to 2 Ir; C to 1 Ir (×2); O to 1 Ir; O to 2 Ir"}, "top": {"eV_against_the_top_on_the_structures_mesh": 0.0, "parting_C1–H2_Å": 1.35, "forming_H2–O13_Å": 1.34, "bonded": "C to 3 Ir; C to 1 Ir (×2); O to 1 Ir; O to 2 Ir"}, "after": {"eV_against_the_top_on_the_structures_mesh": -1.12, "parting_C1–H2_Å": 2.93, "forming_H2–O13_Å": 0.98, "bonded": "C to 3 Ir; C to 1 Ir (×2); O to 1 Ir; O to 2 Ir"}}, "at_the_top": {"bonds_to_the_slab_Å": {"C1–Ir(s)": [2.02, 2.11, 2.4], "C3–Ir(s)": [2.22], "C9–Ir(s)": [1.97], "O12–Ir(s)": [2.04], "O13–Ir(s)": [2.01, 2.02]}, "own_bonds_Å": {"C1–H2": 1.35, "C1–C3": 1.48, "C3–C5": 1.45, "C5–C7": 1.37, "C7–C9": 1.43, "C9–C10": 1.42, "C10–O12": 1.28}, "bader_charge_e": -1.24, "bader_charges_e": {"C1": -0.42, "C3": -0.09, "C5": 0.01, "C7": -0.02, "C9": -0.16, "C10": 0.74, "O12": -1.03, "O13": -0.84}, "work_function_eV": {"clean": 5.53, "with_it": 4.77}, "d_band_centre_of_the_bonded_atoms_when_clean_eV": -2.05, "largest_move_of_a_slab_atom_Å": 0.15, "wavenumbers_cm-1": "1532i 85 120 143 212 216 296 302 338 356 366 377 434 485 515 530 556 632 711 762 856 879 907 945 1040 1071 1138 1141 1184 1242 1302 1322 1396 1409 1501 2945 2954 3001 3051", "structure_Å": "C1 0.00 0.00 0.48; H2 -1.20 -0.40 0.95; C3 1.12 -0.56 1.28; H4 1.03 -1.66 1.34; C5 1.72 -0.03 2.49; H6 1.91 -0.79 3.25; C7 1.99 1.27 2.84; H8 2.22 1.45 3.90; C9 1.93 2.42 2.00; C10 1.39 3.58 2.63; H11 1.54 3.74 3.72; O12 0.66 4.45 2.05; O13 -2.28 -1.15 1.21; Ir(s) -0.40 -0.93 -1.37; Ir(s) -0.09 1.71 -0.59; Ir(s) 2.11 -0.10 -0.65; Ir(s) 2.40 2.51 0.09; Ir(s) 0.26 4.29 0.05; Ir(s) -3.91 -0.88 0.08; Ir(s) -1.82 -2.74 0.06"}}, "run_times": ["a search for a fragment's poses with the learned potential PET-MAD (84 atoms): 648 s on 16 vCPUs (AMD EPYC).", "a search for a step's saddles with the learned potential PET-MAD (85 atoms): 672 s on 16 vCPUs (Intel Xeon).", "rev-vdW-DF2 search for a saddle and its ends in our DFT code, with the learned potential PET-MAD choosing the steps, 2 runs (85 atoms): 442 to 984 s each on 16 vCPUs (AMD EPYC, Intel Xeon).", "rev-vdW-DF2 relaxation of a slab in our DFT code (72 atoms): 37 s on 16 vCPUs (AMD EPYC).", "rev-vdW-DF2 single point on a slab in our DFT code, with a search for lower electronic states, 3 runs (72 to 85 atoms): 43 to 546 s each on 16 vCPUs (AMD EPYC, Intel Xeon).", "r²SCAN+rVV10 single point on a slab in our DFT code, with a search for lower electronic states, 2 runs (72 to 85 atoms): 216 to 302 s each on 16 vCPUs (AMD EPYC).", "optB88-vdW single point on a slab in our DFT code, with a search for lower electronic states, 2 runs (72 to 85 atoms): 76 to 98 s each on 16 vCPUs (AMD EPYC, Intel Xeon).", "RPBE single point on a slab in our DFT code, with a search for lower electronic states, 2 runs (72 to 85 atoms): 49 to 53 s each on 16 vCPUs (AMD EPYC).", "searches for saddles and their ends with a learned potential, and not DFT (85 atoms): 22 s on one shared H100.", "rev-vdW-DF2 force constants of an adsorbate by finite differences in our DFT code, 3 runs (85 atoms): 404 to 652 s each on 16 vCPUs (AMD EPYC, Intel Xeon)."]}